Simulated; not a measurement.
{"film": "hydrogenated amorphous silicon carbonitride (SiCN:H) with 21% H", "gas": "Kr", "method": "Plane-wave PAW DFT in VASP 6.6.1, at Γ, in fixed periodic cells with one neutral molecule or atom of the gas. The learned potential PET-MAD-S 1.6, with D3, proposed the sites and paths, and chose the optimiser's steps. Any structure here was then relaxed on r²SCAN+rVV10's own forces, with a cutoff of 400 eV and VASP's standard PAW datasets for most non-metals. Those settings also gave the vibrations, and leave multiple bonds such as N₂'s about 1% too long. Energies are single points at those structures, with more accurate datasets and a cutoff of 600 eV, in r²SCAN+rVV10, rev-vdW-DF2, PBE0-D3(BJ) and r²SCAN. The last lacks long-range dispersion, and any of them may prefer another site or path than the first's. Spin is assumed to be absent. Energies have no zero-point or thermal term, unless they say so.", "cells": "The film is modelled by 5 periodic cells, with no surface, which were chosen from 12 for a low energy and a wide gap. Each was built from chosen groups, with no dangling bond, by Wooten, Winer and Weaire's bond switching on our own rough springs, at a chosen 2.35 g/cm³, so its chemistry is assumed, and a deposited film has more defects. The learned potential PET-MAD-S 1.6 then relaxed each, with or without a brief anneal, and kept whichever of 60 or more local disturbances lowered it, and r²SCAN+rVV10 relaxed it to zero stress. Relaxing them broke a few bonds in four of the five, so their gaps may be those of defects. This case tried 5 of them, with their atoms relaxed again in VASP.", "check_against_measurements": "This case has no verdict of its own. r²SCAN+rVV10's medians, with zero-point energy, were compared with measurements by marks that were set beforehand. For He, Ne, H₂, O₂, Ar and N₂ in plain, melt-quenched amorphous SiO₂ they're 0.07 eV from silica glass's heats of solution on average, and five bind too strongly. That passes the mark of 0.1 eV, but is 64% of their mean size, so it shows little more than that they're small. SiO₂ of ordinary density that was built by bond switching does the same.", "known_errors": "These are in r²SCAN+rVV10, with percentages of the values' mean size. A case's cells scatter by 0.12 eV (33%) on average, as a standard deviation, so a median of five is itself rough. In cells of 22 films, nearly all of light elements, eight k-points, relaxing at the final settings, or single points in a second code (our DFT code) each moved the value by at most 0.006 eV (under 2%) on average, as did eight copies of the cell with one molecule, in the learned potential. A harder search from another seed found a site more than 0.05 eV lower in 1 of 30 cells, by 0.38 eV (57% of that one).", "film_alone": {"atoms_in_a_cell": {"Si": 46, "N": 32, "C": 26, "H": 28}, "density_g_per_cm3": 2.45, "median_gap_at_Γ_eV": {"r²SCAN+rVV10": 1.91, "rev-vdW-DF2": 1.65, "PBE0-D3(BJ)": 3.42, "r²SCAN": 1.92}}, "definitions": "A cell's energy of solution is that of moving one molecule or atom from the vacuum to the lowest site found in that cell, and is negative where it binds. The gas has to stay whole, with no new covalent bond, though it may bind to a metal's ion, and H₂O, NH₃, HF and H₂ to any cation. The potential relaxed it from dozens of starts in each cell, and r²SCAN+rVV10 from the lowest few of those. A real film also has rare sites that cells so small lack, which could hold the first of a gas more tightly. The gas's vibrations are harmonic, with the film held. One whose force constant is negative or under 0.05 eV/Å² is listed as soft, and is raised to that wherever it's used. The film's strain energy is that of its atoms as they stand, with the gas taken away, minus the relaxed film's. Two of the film's atoms count as bonded up to 0.33 Å beyond their covalent radii's sum, but not a metal to a metal, Si or Ge, nor two cations that only share an edge. A bond is listed as broken or made only if their distance also changes by more than 0.5 Å.", "cells_with_a_value": 5, "median_energy_of_solution_eV": {"r²SCAN+rVV10": -0.27, "rev-vdW-DF2": -0.25, "PBE0-D3(BJ)": -0.3, "r²SCAN": 0.04}, "methods_with_dispersion_agree": {"on_the_sign": true, "spread_eV": 0.05, "as_a_percent_of_r²SCAN+rVV10's": 19}, "r²SCAN+rVV10's_median_with_the_gas's_zero-point_energy_eV": -0.26, "by_cell": {"cell 1": {"energy_above_the_free_gas_eV": {"r²SCAN+rVV10": 0.35, "rev-vdW-DF2": 0.43, "PBE0-D3(BJ)": 0.26, "r²SCAN": 0.69}, "r²SCAN+rVV10": {"zero-point_energy_above_the_free_gas's_eV": 0.02, "gas's_wavenumbers_per_cm": [80, 110, 130], "nearest_contacts_Å": "Kr···H 2.28, Kr···H 2.43, Kr···H 2.67, Kr···H 2.73, Kr···H 2.73, Kr···H 2.86", "gas's_Bader_charge": 0.0, "from_its_centre_to_the_untouched_film's_nearest_atom_Å": 2.22, "film's_largest_move_Å": "H 0.29", "film's_strain_energy_eV": 0.1, "film's_bonds_changed": "none", "film's_atoms_within_4_Å_of_that_centre": "H -1.27 0.16 1.88; H 2.19 -0.04 -1.05; H -1.87 -1.17 -1.51; H -2.58 -0.85 0.26; H 1.12 2.03 1.45; H 1.99 -0.65 1.95; H -2.63 0.47 -1.24; H 2.31 1.78 -0.83; N 0.28 2.50 1.77; N -1.49 -1.88 -2.14; N -2.01 -0.11 2.51; C 2.88 -0.86 -1.19; N -1.16 -2.98 0.92; Si 0.36 2.32 -2.42; C -0.77 0.90 -3.17; C 1.34 -3.11 -0.67; Si 2.77 -2.15 0.12; C 2.64 -1.52 1.82; N -0.49 3.35 -1.09; Si -0.47 -1.05 -3.40; C 2.15 2.29 -1.79; Si -2.76 -2.27 0.55; Si 2.02 -2.15 -2.16; Si -0.54 3.56 0.65; Si -2.59 1.14 -2.58; Si -0.11 -3.95 -0.05"}}, "cell 2": {"energy_above_the_free_gas_eV": {"r²SCAN+rVV10": -0.15, "rev-vdW-DF2": -0.28, "PBE0-D3(BJ)": -0.17, "r²SCAN": 0.18}, "r²SCAN+rVV10": {"zero-point_energy_above_the_free_gas's_eV": 0.01, "gas's_wavenumbers_per_cm": [40, 60, 90], "nearest_contacts_Å": "Kr···H 2.63, Kr···H 2.64, Kr···H 2.68, Kr···H 2.82, Kr···H 2.89, Kr···H 3.25", "gas's_Bader_charge": 0.0, "from_its_centre_to_the_untouched_film's_nearest_atom_Å": 2.08, "film's_largest_move_Å": "H 1.45", "film's_strain_energy_eV": 0.06, "film's_bonds_changed": {"broken": {"Si–C": 2}, "made": {"Si–C": 1}}, "film's_atoms_within_4_Å_of_that_centre": "H 2.57 0.10 -0.53; H -1.80 0.43 -1.88; H -1.09 2.21 1.05; H 0.11 -2.42 -1.44; H 1.11 2.66 -0.31; H -1.79 0.99 2.53; N -1.36 -1.87 2.58; Si 0.64 -3.45 -0.52; H 0.11 0.22 -3.60; H 1.35 -1.49 -3.01; N -2.28 0.43 -2.78; C 3.61 -0.19 -0.35; N -3.39 -1.16 0.60; C 0.55 3.58 -0.54; C 2.32 -2.97 0.08; H 0.09 3.44 -1.53; C -1.18 1.01 3.44; Si -0.69 3.62 0.86; Si -0.62 -0.78 3.77"}}, "cell 3": {"energy_above_the_free_gas_eV": {"r²SCAN+rVV10": -0.34, "rev-vdW-DF2": -0.32, "PBE0-D3(BJ)": -0.35, "r²SCAN": -0.04}, "r²SCAN+rVV10": {"zero-point_energy_above_the_free_gas's_eV": 0.01, "gas's_wavenumbers_per_cm": [30, 50, 70], "nearest_contacts_Å": "Kr···H 2.60, Kr···H 2.83, Kr···H 2.94, Kr···H 2.97, Kr···H 2.98, Kr···H 3.29", "gas's_Bader_charge": 0.0, "from_its_centre_to_the_untouched_film's_nearest_atom_Å": 2.54, "film's_largest_move_Å": "H 0.07", "film's_strain_energy_eV": 0.01, "film's_bonds_changed": "none", "film's_atoms_within_4_Å_of_that_centre": "H -0.64 -2.45 0.58; H -0.26 2.36 -1.55; H -2.24 1.72 -0.81; H 2.96 -0.18 0.12; H 0.29 -1.36 2.64; H -2.16 -1.25 -2.14; H -3.20 -0.27 -1.09; H -1.63 2.20 2.10; N -0.49 -3.41 0.90; H 2.01 -2.65 -1.27; N -0.10 3.53 0.75; H 1.34 2.64 -2.23; C -2.99 -0.52 -2.13; C 0.30 2.99 -2.23; N -0.36 -1.88 3.22; C -2.88 2.39 -0.23; N 0.79 1.92 3.14; Si -0.38 2.93 2.36; N 2.17 -2.90 1.56; H -2.92 -2.36 1.29; H 2.92 -2.51 1.00"}}, "cell 4": {"energy_above_the_free_gas_eV": {"r²SCAN+rVV10": -0.27, "rev-vdW-DF2": -0.25, "PBE0-D3(BJ)": -0.31, "r²SCAN": 0.04}, "r²SCAN+rVV10": {"zero-point_energy_above_the_free_gas's_eV": 0.01, "gas's_wavenumbers_per_cm": [30, 50, 80], "nearest_contacts_Å": "Kr···H 2.42, Kr···H 2.71, Kr···H 2.81, Kr···H 2.89, Kr···H 2.97, Kr···H 3.06", "gas's_Bader_charge": 0.01, "from_its_centre_to_the_untouched_film's_nearest_atom_Å": 2.36, "film's_largest_move_Å": "N 0.57", "film's_strain_energy_eV": 0.01, "film's_bonds_changed": {"made": {"Si–N": 1}}, "film's_atoms_within_4_Å_of_that_centre": "H 1.41 -1.93 0.40; H -0.76 1.26 2.28; H -2.71 0.31 0.69; H -1.05 2.67 -0.30; H -0.27 0.04 -2.96; H 2.55 1.59 0.54; H 1.65 -1.20 -2.42; H 1.91 2.68 -0.69; N 1.96 -2.74 0.16; H 2.15 -1.10 2.44; H -0.61 -3.45 0.58; C -3.41 1.11 0.43; N -1.30 1.35 3.14; H -0.15 2.65 -2.53; C 2.65 2.60 0.11; N -2.70 0.48 -2.55; H 3.13 0.32 2.16; H -2.70 -2.78 -0.14; H 0.39 -3.61 -1.42; Si -1.30 0.88 -3.65; N 2.46 -1.80 -2.57"}}, "cell 5": {"energy_above_the_free_gas_eV": {"r²SCAN+rVV10": -0.27, "rev-vdW-DF2": -0.22, "PBE0-D3(BJ)": -0.3, "r²SCAN": 0.04}, "r²SCAN+rVV10": {"zero-point_energy_above_the_free_gas's_eV": 0.01, "gas's_wavenumbers_per_cm": [30, 60, 80], "nearest_contacts_Å": "Kr···H 2.55, Kr···H 2.93, Kr···H 3.00, Kr···H 3.20, Kr···Si 3.35, Kr···H 3.42", "gas's_Bader_charge": 0.0, "from_its_centre_to_the_untouched_film's_nearest_atom_Å": 1.69, "film's_largest_move_Å": "H 3.23", "film's_strain_energy_eV": 0.01, "film's_bonds_changed": {"broken": {"Si–H": 1, "Si–C": 1}, "made": {"Si–H": 1}}, "film's_atoms_within_4_Å_of_that_centre": "H 0.80 0.92 2.24; H 1.29 -0.86 -2.48; H -0.97 -2.79 0.52; H 2.56 -1.73 0.81; Si -1.49 -1.59 -2.55; H 0.31 -1.99 2.76; N -0.24 3.32 -0.90; H 1.14 -3.23 0.48; N -0.06 -2.46 -2.50; H -2.57 -0.96 2.20; C 1.45 1.00 3.11; N 2.07 -0.36 -2.91; Si -0.79 2.62 -2.35; N -2.31 1.65 -2.28; N 0.54 1.86 -3.15; Si -2.46 -2.77 0.43; C -2.78 -2.14 -1.38; Si 2.17 1.34 -2.82; H 2.48 0.99 2.73; Si 1.44 3.54 -0.56; C 2.80 2.45 -1.46"}}}, "notes_on_the_results": {"doubts": ["At cell 4's lowest site, the film has settled 0.03 eV below its first form, even with the gas taken out, so that energy counts from the settled film.", "At cell 5's lowest site, the film has settled 0.32 eV below its first form, even with the gas taken out, so that energy counts from the settled film."]}, "run_times": ["r²SCAN+rVV10 relaxation and vibrations of the free gas, in VASP (1 atoms): 47 s on 16 vCPUs (AMD EPYC).", "single points in r²SCAN+rVV10, then rev-vdW-DF2, then r²SCAN, then PBE0-D3(BJ), in VASP, 18 runs (1 to 133 atoms): 177 to 1,711 s each on 16 vCPUs (AMD EPYC, Intel Xeon).", "r²SCAN+rVV10 relaxation of the film alone, in VASP, 14 runs (132 atoms): 178 to 1,130 s each on 16 vCPUs (AMD EPYC, Intel Xeon).", "the search for sites and paths with the learned potential PET-MAD-S 1.6, 5 runs (133 atoms): 1,243 to 3,475 s each on 16 vCPUs (AMD EPYC, Intel Xeon).", "r²SCAN+rVV10 relaxation of the gas at a site, in VASP, 11 runs (133 atoms): 161 to 1,052 s each on 16 vCPUs (AMD EPYC, Intel Xeon).", "r²SCAN+rVV10 search for the saddle at a top, in VASP, 11 runs (133 atoms): 324 to 877 s each on 16 vCPUs (AMD EPYC, Intel Xeon).", "r²SCAN+rVV10 relaxations from both sides of the highest top, in VASP, 5 runs (133 atoms): 1,254 to 2,430 s each on 16 vCPUs (AMD EPYC, Intel Xeon).", "single points in r²SCAN+rVV10, in VASP, 10 runs (132 atoms): 214 to 445 s each on 16 vCPUs (AMD EPYC, Intel Xeon).", "r²SCAN+rVV10 vibrations of the gas in the held film, in VASP, 10 runs (133 atoms): 383 to 787 s each on 16 vCPUs (AMD EPYC, Intel Xeon)."]}